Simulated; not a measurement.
{"formula": "Ca2CrO3(PO4)", "space_group": "Cm", "property": "magnetic ground state among collinear orders", "method": {"name": "r²SCAN+U (U = 1 eV on Cr)", "program": "dft", "known_error": "On oxides and halides with a U in our tests, it told rightly whether a magnet has a net moment or is an antiferromagnet in 158 of 184, missed measured ordered moments by 0.3 μB on average, and gave an order to 10 of 11 that really have none. Its competing phases and elements may have used any of our builds. Put on one zero, their energies agreed within 0.13 meV per atom in nine of ten, but about one magnetic run in fifty ended in another state."}, "notes": ["The moments are spins alone, and a site's is that within a sphere whose radius is about 0.4 of its atom's shortest bond.", "A label such as O1 counts that element's sites, in the structure's order."], "caution": "Some of these results are doubtful; see the notes after them.", "values": {"magnetic_order": "ferromagnetic", "kind_of_order_is_decided_in_this_method": false, "net_moment_μB_per_formula_unit": 1.0, "magnetisation_T": 0.077, "site_moments_μB": {"Cr": 0.77, "O1": -0.04}, "list_of_orders": [{"order": "spins opposed in all of the Cr–Cr pairs at 4.79 Å and half at 5.78 Å", "energy_meV_per_magnetic_atom": -0.2}, {"order": "spins opposed in all of the Cr–Cr pairs at 4.79 Å and none at 5.78 Å", "energy_meV_per_magnetic_atom": -0.2}, {"order": "spins opposed in all of the Cr–Cr pairs at 4.79 Å and all at 5.78 Å", "energy_meV_per_magnetic_atom": -0.2}, {"order": "parallel spins", "energy_meV_per_magnetic_atom": 0}]}, "structure": {"cell": {"a": 7.051, "b": 9.156, "c": 4.79, "beta": 101.15}, "sites": [["Ca", "4b", 0, 0.1958, 0], ["Cr", "2a", 0.2874, 0, 0.5829], ["P", "2a", 0.7276, 0, 0.4124], ["O", "2a", 0.1395, 0, 0.2708], ["O", "2a", 0.5249, 0, 0.5069], ["O", "2a", 0.8782, 0, 0.6884], ["O", "4b", 0.2375, 0.3616, 0.2355], ["O", "4b", 0.2663, 0.148, 0.7811]], "relaxed_in": "r²SCAN+U (U = 1 eV on Cr)", "starting_structure": "a calculated one from the Open Quantum Materials Database"}, "ground_state": {"method": "r²SCAN+U", "program": "dft", "energy_above_hull_meV_per_atom": 98}, "notes_on_the_results": {"notes": ["By their coarse meshes of k-points, the list's energies can be several meV off.", "The lowest orders that were compared lie within 1 meV per magnetic atom of each other, so in this method the crystal would order only below about 10 K, if at all, unless other pairs of spins couple more strongly.", "The magnetic order is undecided, since the lowest states are too close to rank with confidence. One of them has opposed spins and no net moment, and the values are for another.", "No state is clearly lower than this one, of those found from seven collinear starts. The list's distances and energies, per Cr, are from rougher runs with fewer k-points, on the structure relaxed from parallel spins. With the full k-points, and relaxed only where that promised a gain, the best other state lies 0.2 meV per Cr lower. That is so slight that parallel spins are shown by convention. The gap depends on the order: in r²SCAN+U and on the same k-points, another state, with opposed spins and no net moment, has a gap that is 0.24 eV wider. The list leaves out further states, from 0.0 up.", "The electrons with a U may settle in several states, and this is the lowest that a search found in this cell.", "In our tests on oxides of tetravalent or pentavalent Cr, so narrow a gap in r²SCAN with a U was typically a quarter of HSE06's. So it may be several times too narrow, though the only one that we could set against measurement was too wide."]}}